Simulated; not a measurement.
{"formula": "Cu3Au3Al2", "space_group": "Immm", "property": "orbital make-up of the electronic states", "method": {"name": "r²SCAN, with Löwdin's projections of the states", "program": "our DFT code", "known_error": "In our tests on 61 crystals, our DFT code and VASP agreed within 0.05 eV on a centre and 1 point on a share nine times in ten, but another choice of orbitals often changes a share by 10 to 60% of itself, and typically moves a centre by 0.1 eV, or by 0.3 for an early metal's d and 0.7 for a metal's p."}, "notes": ["Our DFT code projects the states on free atoms' orbitals, made orthogonal by Löwdin's method, and our own script averages over energy, so counts and shares are approximate.", "A shell's centre is the mean energy of the middle 80% of its filled states, over all its element's atoms, and its marks are the means around their 10% and 90% points. Its count includes its share of the bonds, so a formally empty shell has one too.", "Energies are from the Fermi level, and states are counted down to −12 eV, or −17 for Al 3p. A shell may have gaps between its marks, so its centre is a mean and needn't be a level. Weight in a distant band can pull a mark far out, and the centre too.", "Densities of states are of both spins, and are converged to about 5%, except beside narrow peaks and in dips. Those at the Fermi level are averaged over about 0.1 eV, so beside a steep edge they take in its tail.", "These states are calculated without spin–orbit coupling, which would split Au 5d."], "caution": "Some of these results are doubtful; see the notes after them.", "values": {"filled_shells": {"Cu 3d": {"electrons_per_atom": 9.8, "centre_eV": -2.91, "lower_mark_eV": -4.4, "upper_mark_eV": -2.1}, "Au 5d": {"electrons_per_atom": 9.6, "centre_eV": -5.52, "lower_mark_eV": -7.1, "upper_mark_eV": -3.1}, "Al 3p": {"electrons_per_atom": 2.5, "centre_eV": -4.63, "lower_mark_eV": -8.4, "upper_mark_eV": -0.8}}, "states_at_the_fermi_level_per_eV_per_atom": 0.29, "mean_states_per_eV_per_atom_in_ranges_from_the_fermi_level": {"−1.5 to 0 eV": 0.32, "−0.3 to 0 eV": 0.31, "0 to 0.3 eV": 0.28, "0 to 1.5 eV": 0.24}, "shares_at_the_fermi_level_percent": {"Al 3p": 26, "Cu 3d": 11, "Au 5d": 11, "the rest": 52}, "states_at_the_fermi_level_per_eV_per_atom_of_its_element": {"Cu 3d": 0.086, "Au 5d": 0.081, "Al 3p": 0.3}}, "structure": {"cell": {"a": 4.543, "b": 4.608, "c": 11.209}, "sites": [["Cu", "2a", 0, 0, 0], ["Cu", "4j", 0.5, 0, 0.3829], ["Au", "2c", 0.5, 0.5, 0], ["Au", "4j", 0.5, 0, 0.1408], ["Al", "4i", 0, 0, 0.2495]], "relaxed_in": "r²SCAN", "starting_structure": "a calculated one from the Alexandria database"}, "ground_state": {"method": "r²SCAN", "program": "our DFT code", "energy_above_hull_meV_per_atom": 76, "magnetic_order": "none"}, "notes_on_the_results": {"notes": ["Within 1.5 eV of the Fermi level the density of states, per eV and atom and averaged over about 0.1 eV, is highest (0.36) at the lower end of that range. Within 1.5 eV of the Fermi level it is lowest (0.18) at +1.35 eV.", "The rest of the states lies in shells that aren't named, such as most elements' outer s, or in no orbital, as between the atoms. At the Fermi level it is so large that the named shells are a poor description. Most metals' empty p shells aren't projected on, so their neighbours' counts and shares take in part of that weight."]}, "run_times": {"this_property": ["Our DFT code, r²SCAN single point with density of states (8 atoms, 9×9×9 k-mesh, 16×16×16 k-mesh for the density of states): 59 s on 16 vCPUs (Intel Xeon)."]}}